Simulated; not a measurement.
{"formula": "La2MnPt3Ge4", "space_group": "P-4m2", "property": "plasma frequency and Fermi velocity", "method": {"name": "r²SCAN", "program": "The DFT code and BoltzTraP2 26.3.1", "known_error": "In our tests on 28 metals, its plasma frequencies missed the measured ones by 13% in the median and were mostly too high, most of all in the magnets Fe and FeSn, at 1.7 and 2.6 times the measured."}, "notes": ["BoltzTraP2 interpolated the bands from 144 irreducible k-points. The sums over the Fermi surface are at 300 K, without spin–orbit coupling. The plasma frequency is Drude's, unscreened. All electrons are taken to have one mean free path λ, which isn't calculated. Correlations that make electrons heavier are left out.", "These are the figures of the magnetic order that is given, and can change much with that order.", "The remaining notes are on the crystal's structure and ground state.", "A non-collinear magnetic order, of which none was calculated, may be lower.", "r²SCAN can give a metal moments that are too large, or that the real one lacks, and can choose the wrong order."], "values": {"plasma_frequency_eV": 3.62, "rms_fermi_velocity_1e5_m_per_s": 4.94, "resistivity_times_mean_free_path_1e-16_ohm_m2": 19.9, "lowest_plasma_frequency_eV": 0.99, "highest_plasma_frequency_eV": 4.38, "resistivity_times_mean_free_path_along_best_axis_1e-16_ohm_m2": 13.8, "resistivity_times_mean_free_path_along_worst_axis_1e-16_ohm_m2": 177}, "structure": {"cell": {"a": 4.342, "c": 10.373}, "sites": [["La", "2g", 0, 0.5, 0.2552], ["Mn", "1a", 0, 0, 0], ["Pt", "1b", 0.5, 0.5, 0], ["Pt", "2g", 0, 0.5, 0.6213], ["Ge", "1c", 0.5, 0.5, 0.5], ["Ge", "1d", 0, 0, 0.5], ["Ge", "2g", 0, 0.5, 0.8646]], "relaxed_in": "r²SCAN", "starting_structure": "a calculated one from the Alexandria database"}, "ground_state": {"method": "r²SCAN", "program": "dft", "energy_above_hull_meV_per_atom": 0, "magnetic_order": "antiferromagnetic"}, "notes_on_the_results": {"notes": ["The plasma frequency is 4.38 eV in the ab plane and 0.99 along c, with a root mean square of 3.62. On their own k-mesh, these sums have 0.40 states per eV and atom at the Fermi level.", "The resistivity times λ is 13.8 × 10⁻¹⁶ Ω m² in the ab plane and 177 along c, with a harmonic mean of 19.9."]}, "run_times": {"this_property": ["r²SCAN single point with band energies, 5 runs (20 atoms, 256 k-points, spin-polarised): from 73 s (bands at 40 k-points) to 6.6 min (bands at 320 k-points) on 16 vCPUs (AMD EPYC), summing to 17 min.", "BoltzTraP2, band interpolation and Boltzmann transport, 3 runs (20 atoms): from 5 s (20 bands, 40 irreducible k-points) to 6 s (20 bands, 144 irreducible k-points) on 4 vCPUs (AMD EPYC), summing to 17 s.", "Together these used 4.5 vCPU-hours."]}}